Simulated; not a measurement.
{"formula": "Ca3B2S6", "space_group": "C2/c", "property": "refractive index and optical absorption", "method": {"name": "r²SCAN by independent particles, moved to HSE06's gap, without excitons, local fields, phonons or spin–orbit coupling", "program": "dft", "known_error": "In our tests on 54 crystals with direct gaps over 1.2 eV, it missed the refractive index measured below the gap by 3% on average, while Abbe numbers were about a quarter too high, and absorption near the edge was often only half the measured."}, "notes": ["Local fields, which are strong in a molecule or a molecular ion, would lower the index most along its bonds, and can halve the birefringence.", "The onsets share the error of HSE06's gap. In our tests on 150 semiconductors to which it gave 1 to 4 eV, HSE06 missed the measured gap by 0.3 eV on average, and was up to about 1 eV too narrow in ionic ones.", "Coordinates of k are in the reciprocal axes of the conventional cell.", "The remaining notes are on the crystal's structure and ground state.", "The gap in r²SCAN is typically 20 to 30% too narrow, by our tests."], "structure": {"cell": {"a": 9.696, "b": 6.46, "c": 14.965, "beta": 103.73}, "sites": [["Ca", "4e", 0, 0.0265, 0.25], ["Ca", "8f", 0.1627, 0.479, 0.5869], ["B", "8f", 0.1392, 0.3862, 0.8655], ["S", "8f", 0.0703, 0.1878, 0.9305], ["S", "8f", 0.1102, 0.346, 0.3941], ["S", "8f", 0.226, 0.2904, 0.7793]], "relaxed_in": "r²SCAN", "starting_structure": "a guess, made by putting other elements into another crystal's structure, and relaxing or resizing it with learned potentials"}, "values": {"refractive_index_at_long_wavelengths": 2.18, "electronic_permittivity": 4.76, "refractive_index_at_589_nm": 2.27, "refractive_index_at_589_nm_by_polarisation": {"at 43° from a": 2.12, "at 29° from c": 2.33, "along b": 2.34}, "birefringence_at_long_wavelengths": 0.198, "birefringence_at_589_nm": 0.225, "abbe_number": 19, "onset_of_direct_absorption_at_1_per_μm_eV": 4.0, "onset_above_band_gap_eV": 0.82, "onset_of_direct_absorption_at_10_per_μm_eV": 4.42, "direct_absorption_at_589_nm_per_μm": 0, "efficiency_of_an_ideal_solar_cell_0.5_μm_thick_by_direct_absorption_percent": 0.4}, "ground_state": {"method": "r²SCAN", "program": "dft", "energy_above_hull_meV_per_atom": 35, "magnetic_order": "none"}, "notes_on_the_results": {"notes": ["Every transition is moved up by 0.64 eV, which makes the least direct gap 3.20 eV, as in HSE06. The band gap in HSE06 is 3.18 eV, and without phonons nothing is absorbed between the two.", "The transition across r²SCAN's least direct gap, at a point near k = (0.54, 0, −0.59), is forbidden or nearly so: its Kane energy 2|p|²/m is under 0.01 eV. The first transition at that point whose mean Kane energy is 1 eV or more lies 1.62 eV higher.", "Direct absorption that is under 1 per μm, but can still matter in a thick piece, begins at the least direct gap of 3.20 eV.", "Some polarisation reaches 1 per μm at 3.97 eV, and at 4.07 eV all of them do, a spread of 0.10 eV. The first polarisation lies along b and the last at 43° from c, 90° apart.", "Up to 10 eV, the mean ε₂, smoothed, has peaks of 5.3 at 5.3 eV and 7.4 at 7.1 eV.", "Sunlight (AM1.5G) offers 1.1 mA/cm² above the band gap of 3.18 eV, of which a film 500 nm thick on a mirror, with no reflection at its front, absorbs 0.2. With only the radiative loss of a perfect absorber with that gap, a film's efficiency would be 0.4%."]}, "run_times": {"this_property": ["HSE06 single point with band energies (22 atoms, 30 k-points, bands at 8 k-points): 59 s on 16 vCPUs (AMD EPYC).", "r²SCAN single point with independent-particle optics, 2 runs (22 atoms, 36 k-points): 36 s (1 k-point for the optics, 71 empty bands) and 12 min (117 empty bands) on 4 vCPUs (AMD EPYC).", "Together these used 65 vCPU-minutes."]}}